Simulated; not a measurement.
{"formula": "AmS3", "space_group": "P2_1/m", "property": "relaxed structure and formation energy", "method": {"name": "r²SCAN+rVV10", "program": "dft", "known_error": "On compounds of Pa to Cm in our tests, with or without rVV10, it missed over 50 measured formation enthalpies by 0.07 to 0.08 eV per atom and 147 volumes by 2.2% on average."}, "notes": ["DFT took every step of the relaxation. No distortion of lower symmetry was looked for, except any that an order of spins or orbitals brings, so the crystal may be unstable against one.", "The values with spin–orbit coupling rest on a further run, with no atom moved and the spins started along c. All the others leave it out. With Pa to Cm we haven't tested the coupling's effect on the formation energy against measurement, and it can differ much between functionals and between programs.", "The hull is built from a list of measured and predicted phases of these elements, in the same method. Most of those were relaxed by a learned potential and then loosely by DFT, which in a few left the potential's cell as it was.", "In our tests the cohesive energies of Th to Cm missed by up to 1 eV per atom.", "The density takes Am's mass number as 243.", "The states at the Fermi level are averaged over about 0.1 eV.", "A label such as S1 counts that element's sites, in the structure's order.", "Nearly all the compounds of Am from which the hull is built are copies of like elements' compounds, so a missing competing phase is likelier than usual.", "A partly filled 5f shell has several states in r²SCAN, and a calculation can end in one that is up to 0.1 eV per atom above the lowest, with another gap and another ranking of the magnetic orders. In our tests against measurement, r²SCAN bound trivalent americium too weakly, by about 0.8 eV for each Am atom, and tetravalent by 0.4. So it can make americium divalent where it really isn't.", "The moments on americium are the spins alone, without the orbital moment. In trivalent americium, the usual kind, the orbital moment cancels the spin, so americium may really have no moment.", "Americium has no stable isotope, so this crystal is radioactive.", "r²SCAN puts the filled 5f levels of americium too high and the empty ones too low, which can close a gap.", "r²SCAN+rVV10 can give a metal moments that are too large, or that the real one lacks, and can choose the wrong order."], "caution": "Some of these results are doubtful; see the notes after them.", "structure": {"cell": {"a": 5.395, "b": 4.024, "c": 9.077, "beta": 107.01}, "sites": [["Am", "2e", 0.1801, 0.25, 0.358], ["S", "2e", 0.1056, 0.25, 0.8415], ["S", "2e", 0.733, 0.25, 0.8427], ["S", "2e", 0.7099, 0.25, 0.4187]], "relaxed_in": "r²SCAN+rVV10", "before_relaxation": {"source": "a guess, made by putting other elements into another crystal's structure, with its cell estimated from like compounds, by learned potentials and a fit to DFT's volumes", "space_group": "P2_1/m", "cell": {"a": 5.407, "b": 3.949, "c": 9.389, "beta": 97.35}, "sites": [["Am", "2e", 0.2179, 0.25, 0.3555], ["S", "2e", 0.0133, 0.25, 0.8216], ["S", "2e", 0.6356, 0.25, 0.8233], ["S", "2e", 0.736, 0.25, 0.4375]]}}, "values": {"formation_energy_eV_per_atom": -1.218, "energy_above_hull_meV_per_atom": 74, "cohesive_energy_eV_per_atom": 4.18, "band_gap_eV": 0.0, "states_at_fermi_level_per_eV_per_atom": 0.3, "unenhanced_sommerfeld_coefficient_mJ_per_K2_per_mol_of_atoms": 0.71, "density_g_per_cm3": 5.98, "volume_Å3_per_atom": 23.55, "magnetic_order": "antiferromagnetic", "kind_of_order_is_decided_in_this_method": true, "net_moment_μB_per_formula_unit": 0.0, "formation_energy_with_spin_orbit_eV_per_atom": -1.262, "band_gap_with_spin_orbit_eV": 0.0, "states_at_fermi_level_with_spin_orbit_per_eV_per_atom": 0.39, "dimensions_of_bonding": 2, "is_polar": false, "nearest_neighbours_Å": {"S–S": 2.01, "Am–S": 2.75}, "neighbours": {"Am": "8 S (2 at 2.75, 2 at 2.79 and 4 at 2.84 Å)", "S1": "1 S at 2.01 Å and 2 Am at 2.84 Å", "S2": "1 S at 2.01 Å and 2 Am at 2.84 Å", "S3": "4 Am (2 at 2.75 and 2 at 2.79 Å)"}, "lowest_mixture_of_other_formulas": [{"formula": "AmS2", "space_group": "P2_1/c", "share_of_atoms": 0.75, "formation_energy_eV_per_atom": -1.724, "structure_is_by_analogy": true}, {"formula": "S", "share_of_atoms": 0.25}], "energy_above_that_mixture_meV_per_atom": 74}, "notes_on_the_results": {"notes": ["The crystal's relaxation moved far from the starting structure.", "The crystal's structure is within 0.1 Å of space group Cmcm.", "Through its 8 S, Am shares faces with 2 Am, edges with 4 Am, and corners with 2 Am.", "The strongest bonds, judged by their lengths, form layers, and the shortest contact between those is S–S at 3.40 Å.", "The formation energy is relative to double hcp Am (antiferromagnetic in r²SCAN+rVV10, unlike the real metal) and orthorhombic S₈.", "Another structure of this formula, one built by analogy with a form of US₃, in space group P2_1/m, lies 8 meV per atom above the crystal."]}, "run_times": {"relaxation_and_ground_state": ["r²SCAN+rVV10 single point, 2 runs (spin-polarised): 30 s (8 atoms, 48 k-points) and 77 s (16 atoms, 24 k-points) on 4 vCPUs (Intel Xeon).", "r²SCAN+rVV10 single point, 27 runs (spin-polarised, light settings): from 12 s (8 atoms, 240 k-points) to 75 s (32 atoms, 60 k-points) on 16 vCPUs (Intel Xeon), summing to 17 min.", "r²SCAN+rVV10 relaxation, 7 runs (spin-polarised): from 2.0 min (8 atoms, 210 k-points, 7 steps) to 11 min (16 atoms, 112 k-points, 22 steps) on 16 vCPUs (Intel Xeon), summing to 37 min.", "r²SCAN+rVV10 single point with band energies (16 atoms, 216 k-points, bands at 190 k-points, spin-polarised): 8.2 min on 16 vCPUs (Intel Xeon).", "r²SCAN+rVV10 single point with density of states (16 atoms, 70 k-points, 560-point k-mesh for the density of states, spin-polarised): 64 s on 16 vCPUs (Intel Xeon).", "r²SCAN+rVV10+SOC single point with density of states (16 atoms, 70 k-points, 560-point k-mesh for the density of states): 21 min on 16 vCPUs (Intel Xeon).", "Together these used 23 vCPU-hours."]}}